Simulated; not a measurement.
{"formula": "Bi14WO24", "space_group": "I4/m", "property": "magnetic ground state among collinear orders", "method": {"name": "r²SCAN", "program": "dft", "known_error": "On oxides and halides that come out as metals without a U in our tests, it told rightly whether a magnet has a net moment or is an antiferromagnet in 25 of 44, and gave moments to 32 of 38 that have no magnetic order. Its competing phases and elements may have used any of our builds. Put on one zero, their energies agreed within 0.13 meV per atom in nine of ten, but about one magnetic run in fifty ended in another state."}, "notes": ["The moments are spins alone, and a site's is that within a sphere whose radius is about 0.4 of its atom's shortest bond.", "A label such as Bi2 counts that element's sites, in the structure's order.", "The values with spin–orbit coupling rest on a further run, with no atom moved and the spins started along c. All the others leave it out.", "The polarisation is averaged over about 0.1 eV.", "Without a U, r²SCAN can turn an insulating oxide or halide with moments into a metal.", "r²SCAN can give a metal moments that are too large, or that the real one lacks, and can choose the wrong order."], "caution": "Some of these results are doubtful; see the notes after them.", "structure": {"cell": {"a": 8.646, "c": 17.071}, "sites": [["Bi", "4e", 0, 0, 0.3437], ["Bi", "8h", 0.2033, 0.436, 0], ["Bi", "16i", 0.1092, 0.705, 0.1675], ["W", "2a", 0, 0, 0], ["O", "8g", 0, 0.5, 0.1184], ["O", "8h", 0.0527, 0.2082, 0], ["O", "16i", 0.0795, 0.2549, 0.2544], ["O", "16i", 0.1368, 0.1771, 0.4182]], "relaxed_in": "r²SCAN", "starting_structure": "a calculated one from the Materials Project"}, "values": {"magnetic_order": "ferrimagnetic", "kind_of_order_is_decided_in_this_method": false, "net_moment_μB_per_formula_unit": 0.0, "site_moments_μB": {"Bi2": [0.0, -0.04], "W": 0.24, "O1": [0.0, -0.1], "O2": [-0.03, -0.08], "O4": -0.05}, "spin_polarisation_at_fermi_level_percent": 82, "whole_band_gap_of_the_insulating_spin_eV": 1.15, "with_spin_orbit": {"sizes_of_spin_moments_μB": {"W": 0.23}}, "without_it_on_the_same_k_points": {"sizes_of_spin_moments_μB": {"W": 0.24}}, "list_of_orders": [{"order": "parallel spins on W", "energy_meV_per_magnetic_atom": 0}, {"order": "spins opposed in none of the W–W pairs at 8.63 Å, none at 8.66 Å and all at 10.48 Å", "energy_meV_per_magnetic_atom": 1.3}, {"order": "spins opposed in all of the W–W pairs at 8.63 Å, all at 8.66 Å and all at 10.48 Å", "energy_meV_per_magnetic_atom": 10.8}, {"order": "spins opposed in all of the W–W pairs at 8.63 Å, none at 8.66 Å and half at 10.48 Å", "energy_meV_per_magnetic_atom": 11.7}]}, "ground_state": {"method": "r²SCAN", "program": "dft", "energy_above_hull_meV_per_atom": 121}, "notes_on_the_results": {"notes": ["By their coarse meshes of k-points, the list's energies can be several meV off.", "Another structure of this formula, one from the Materials Project in space group P1, lies 116 meV per atom below the crystal.", "The magnetic order is undecided, since the lowest states are too close to rank with confidence. The values are for one of them. The sites' moments are cancelled by an opposed spin that is spread over the other atoms and between them.", "This is the lowest state found from 13 collinear starts. The list's distances and energies, per W, are from rougher runs with fewer k-points, on one structure close to the final one. With the two compared states relaxed and with the full k-points, the best other state whose large spins aren't parallel lies 2.3 meV per W higher. The list leaves out further states, from +12.9 up.", "Parallel spins gain 14.4 meV per W on leaving the crystal's symmetry, under which the electrons share a degenerate level's orbitals equally. That comes from filling some of those orbitals rather than others, together with the distortion, and mostly from the filling if the atoms hardly move.", "A distortion to a lower symmetry strains the crystal by up to 0.5% and shifts atoms by up to 0.05 Å, which is averaged out in the structure that is given.", "The ground state's Fermi level lies about 0.1 eV below a gap of about 0.9 eV, with 1 hole between them for every 39 atoms. It is a half-metal, with its gap in the spin of the negative moments. The polarisation's average reaches an edge of that gap, so the polarisation isn't a half-metal's 100% in the other spin, and the crystal may only be near one."]}}